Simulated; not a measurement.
{"formula": "CaCeCu2Ge2", "space_group": "P-3m1", "property": "orbital make-up of the electronic states", "method": {"name": "r²SCAN, with Löwdin's projections of the states", "program": "our DFT code", "known_error": "In our tests on 61 crystals, our DFT code and VASP agreed within 0.05 eV on a centre and 1 point on a share nine times in ten, but another choice of orbitals often changes a share by 10 to 60% of itself, and typically moves a centre by 0.1 eV, or by 0.3 for an early metal's d and 0.7 for a metal's p."}, "notes": ["Our DFT code projects the states on free atoms' orbitals, made orthogonal by Löwdin's method, and our own script averages over energy, so counts and shares are approximate.", "A shell's centre is the mean energy of the middle 80% of its filled states, over all its element's atoms, and its marks are the means around their 10% and 90% points. Its count includes its share of the bonds, so a formally empty shell has one too.", "Energies are from the Fermi level, and states are counted down to −12 eV, or −17 for Ce 5d, Ge 4s and Ge 4p. A shell may have gaps between its marks, so its centre is a mean and needn't be a level. Weight in a distant band can pull a mark far out, and the centre too.", "Densities of states are of both spins, and are converged to about 5%, except beside narrow peaks and in dips. Those at the Fermi level are averaged over about 0.1 eV, so beside a steep edge they take in its tail.", "The rest of the states lies in shells that aren't named, such as most elements' outer s, or in no orbital, as between the atoms. Most metals' empty p shells aren't projected on, so their neighbours' counts and shares take in part of that weight.", "The empty d shell of Ca is projected on for the shares, and not for the counts.", "The d shells of Ca and Ce are wide enough to take in part of the neighbours' states, so their weight in the filled states and at the Fermi level can be too high.", "These states are calculated without spin–orbit coupling, which would split Ce 4f.", "The remaining notes are on the crystal's structure and ground state.", "r²SCAN leaves the 4f electron of trivalent Ce at the Fermi level, which can make an insulator a metal. A partly filled 4f shell has several states in r²SCAN, and a calculation can end in one that is up to 0.1 eV per atom above the lowest."], "caution": "Some of these results are doubtful; see the notes after them.", "values": {"filled_shells": {"Ce 5d": {"electrons_per_atom": 2.4, "centre_eV": -2.64, "lower_mark_eV": -7.6, "upper_mark_eV": -0.6}, "Ce 4f": {"electrons_per_atom": 1.0, "centre_eV": -0.7, "lower_mark_eV": -2.3, "upper_mark_eV": -0.2}, "Cu 3d": {"electrons_per_atom": 9.7, "centre_eV": -3.16, "lower_mark_eV": -3.8, "upper_mark_eV": -2.3}, "Ge 4s": {"electrons_per_atom": 1.5, "centre_eV": -8.51, "lower_mark_eV": -9.2, "upper_mark_eV": -5.0}, "Ge 4p": {"electrons_per_atom": 3.5, "centre_eV": -2.19, "lower_mark_eV": -4.4, "upper_mark_eV": -0.6}}, "states_at_the_fermi_level_per_eV_per_atom": 0.35, "mean_states_per_eV_per_atom_in_ranges_from_the_fermi_level": {"−1.5 to 0 eV": 0.67, "−0.3 to 0 eV": 0.18, "0 to 0.3 eV": null, "0 to 1.5 eV": 1.77}, "shares_at_the_fermi_level_percent": {"Ce 4f": 82, "Ge 4p": 7, "Ce 5d": 5, "Ca 3d": 2, "Cu 3d": 2, "the rest": 3}, "states_at_the_fermi_level_per_eV_per_atom_of_its_element": {"Ca 3d": 0.048, "Ce 5d": 0.095, "Ce 4f": 1.71, "Cu 3d": 0.017, "Ge 4s": 0.002, "Ge 4p": 0.072}}, "structure": {"cell": {"a": 4.245, "c": 7.76}, "sites": [["Ca", "1a", 0, 0, 0], ["Ce", "1b", 0, 0, 0.5], ["Cu", "2d", "1/3", "2/3", 0.2502], ["Ge", "2d", "1/3", "2/3", 0.7351]], "relaxed_in": "r²SCAN", "starting_structure": "a calculated one from the Alexandria database"}, "ground_state": {"method": "r²SCAN", "program": "our DFT code", "energy_above_hull_meV_per_atom": 0, "magnetic_order": "antiferromagnetic", "kind_of_order_is_decided_in_this_method": false}, "notes_on_the_results": {"notes": ["No mean is given from 0 to 0.3 eV, since so many states lie near the range's far end that the table's steps of 0.05 eV, with a slight error in the Fermi level, could change it by over a tenth.", "Averaged over about 0.1 eV, the curve that gives the ranges' means has 0.588 at its own Fermi level, so the figures at the Fermi level depend much on how the states are smeared and sampled.", "Within 1.5 eV of the Fermi level the density of states, per eV and atom and averaged over about 0.1 eV, is highest (3.72) at +0.70 eV. It stays above half of that from +0.53 to +0.97 eV. Within 1.5 eV of the Fermi level it is lowest (0.21) at −0.15 eV.", "The remaining notes are on the crystal's structure and ground state.", "The magnetic order is undecided, since the lowest states are too close to rank with confidence. Only some starts reach its moments, and DFT often gives such a metal moments that the real one lacks, so this one's may not be real."]}, "run_times": {"this_property": ["Our DFT code, r²SCAN single point with density of states, 2 runs (24 atoms, 405 k-points, 2,304-point k-mesh for the density of states, spin-polarised): 17 to 22 min each on 16 vCPUs (Intel Xeon).", "Of these, the runs added for the analysis of the shells (methods run: r²SCAN) used 4.6 vCPU-hours.", "Of these, the runs added for the analysis of the Fermi level (methods run: r²SCAN) used 5.8 vCPU-hours.", "A calculation may also rest on runs that weren't added for it."]}}